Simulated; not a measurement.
{"formula": "C26H18Cl6N2O2", "space_group": "P-1", "property": "refractive index and optical absorption", "method": {"name": "r²SCAN+rVV10 by independent particles, moved to HSE06's gap, without excitons, local fields, phonons or spin–orbit coupling", "program": "dft", "known_error": "In our tests on three crystals of molecules or rare-gas atoms the refractive index was 6 to 9% too high, partly because their relaxed cells are denser than the measured ones."}, "notes": ["Local fields, which are strong in a molecule or a molecular ion, would lower the index most along its bonds, and can halve the birefringence, though they hardly changed a carbonate's.", "The onsets rest on HSE06's gap, which is too narrow in such crystals, and leave out excitons, which lower a real edge and so take back much of that error, or reverse it. In our two tests, that gap lay 0.3 and 0.4 eV above the measured edge of absorption.", "Coordinates of k are in the reciprocal axes of the conventional cell.", "The remaining notes are on the crystal's structure and ground state.", "In a crystal of molecules, the gap in r²SCAN+rVV10 was typically 35 to 45% narrower than by G₀W₀ in our tests."], "structure": {"cell": {"a": 5.529, "b": 10.137, "c": 11.918, "alpha": 71.2, "beta": 91.25, "gamma": 82.15}, "sites": [["C", "2i", 0.0135, 0.1579, 0.379], ["C", "2i", 0.0263, 0.5685, 0.6138], ["C", "2i", 0.0501, 0.3741, 0.9756], ["C", "2i", 0.1361, 0.6086, 0.9527], ["C", "2i", 0.1617, 0.382, 0.326], ["C", "2i", 0.1727, 0.7925, 0.5617], ["C", "2i", 0.1813, 0.2436, 0.324], ["C", "2i", 0.1895, 0.4821, 0.9277], ["C", "2i", 0.1904, 0.6559, 0.5572], ["C", "2i", 0.3175, 0.0659, 0.8131], ["C", "2i", 0.3266, 0.4748, 0.264], ["C", "2i", 0.3614, 0.6091, 0.2536], ["C", "2i", 0.3825, 0.4633, 0.8524], ["H", "2i", 0.0274, 0.0519, 0.375], ["H", "2i", 0.0465, 0.4608, 0.6134], ["H", "2i", 0.0867, 0.277, 0.955], ["H", "2i", 0.2411, 0.6931, 0.9154], ["H", "2i", 0.2655, 0.6803, 0.2939], ["H", "2i", 0.3042, 0.8598, 0.52], ["H", "2i", 0.3256, 0.2047, 0.2777], ["H", "2i", 0.3362, 0.6163, 0.5116], ["H", "2i", 0.3637, 0.1506, 0.8436], ["O", "2i", 0.491, 0.4286, 0.1956], ["N", "2i", 0.4553, 0.3531, 0.8202], ["Cl", "2i", 0.0068, 0.0483, 0.8353], ["Cl", "2i", 0.3694, 0.1147, 0.6594], ["Cl", "2i", 0.5063, 0.9061, 0.8951]], "relaxed_in": "r²SCAN+rVV10", "starting_structure": "a measured one from the Crystallography Open Database"}, "values": {"refractive_index_at_long_wavelengths": 1.9, "electronic_permittivity": 3.67, "refractive_index_at_589_nm": 2.07, "refractive_index_at_589_nm_by_polarisation": {"at 42° from c": 1.61, "at 6° from b": 1.94, "at 36° from a": 2.65}, "birefringence_at_long_wavelengths": 0.65, "birefringence_at_589_nm": 1.042, "abbe_number": 3.6, "onset_of_direct_absorption_at_1_per_μm_eV": 2.77, "onset_above_band_gap_eV": 0.03, "onset_of_direct_absorption_at_10_per_μm_eV": 2.77, "direct_absorption_at_589_nm_per_μm": 0, "efficiency_of_an_ideal_solar_cell_0.5_μm_thick_by_direct_absorption_percent": 6.2}, "ground_state": {"method": "r²SCAN+rVV10", "program": "dft", "energy_above_hull_meV_per_atom": 297, "magnetic_order": "none"}, "notes_on_the_results": {"notes": ["Every transition is moved up by 0.59 eV, which makes the least direct gap 2.77 eV, as in HSE06. The band gap in HSE06 is 2.74 eV, and without phonons nothing is absorbed between the two.", "The transition across r²SCAN+rVV10's least direct gap, at the zone-boundary point k = (0, 0, 0.5), is allowed: its Kane energy 2|p|²/m is 2.06 eV, as a mean over polarisations.", "Some polarisation reaches 1 per μm at 2.77 eV, but from 3.18 to 3.36 eV none does, and only at 4.21 eV do they all. The first polarisation lies at 33° from a and the last at 48° from c, 83° apart. In between, the strongest absorption falls back to 0.00 per μm, at 3.24 eV.", "Up to 10 eV, the mean ε₂, smoothed by 0.1 eV, has 6 peaks, of which the lowest in energy and the most prominent are 6.4 at 3.0 eV, 2.5 at 4.4 eV, 2.5 at 6.0 eV and 1.9 at 9.1 eV.", "The mean indices, the absorption, its onsets and the efficiency are from n and k averaged over the three principal polarisations, whose permittivities are the eigenvalues of the complex tensor. The electronic permittivity is the mean of those eigenvalues in the static limit, and so needn't be the mean index squared.", "Sunlight (AM1.5G) offers 3.6 mA/cm² above the band gap of 2.74 eV, of which a film 500 nm thick on a mirror, with no reflection at its front, absorbs 2.7. With only the radiative loss of a perfect absorber with that gap, a film's efficiency would be 6.2%.", "At photon energies where a polarisation has a negative ε₁ and an ε₂ under 0.05, it reflects light and hardly absorbs it, so its k counts as zero in the absorption, the onsets and the efficiency. That holds for a uniform film, and for these smeared lines, which have no far tails. Lines with tails could absorb much of that light, and so could a film of very fine grains, unless all three ε₁ are negative. Counting that k would raise the efficiency from 6.2 to 7.3%.", "The remaining notes are on the crystal's structure and ground state.", "Its volume ends 6% smaller than in the measured structure from which it began. The calculation leaves out thermal and zero-point expansion."]}, "run_times": {"this_property": ["HSE06 single point with band energies (54 atoms, 20 k-points, bands at 7 k-points): 86 s on 32 vCPUs (Intel Xeon).", "r²SCAN+rVV10 single point with independent-particle optics (54 atoms, 36 k-points, 18-point k-mesh for the optics, 236 bands, k·p interpolation between the k-points): 60 s on 16 vCPUs (Intel Xeon).", "r²SCAN+rVV10 single point with independent-particle optics (54 atoms, 36 k-points, 1 k-point for the optics, 73 empty bands): 50 s on 16 vCPUs (Intel Xeon).", "Together these used 75 vCPU-minutes."]}}